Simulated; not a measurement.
{"formula": "CsRb2YBr6", "space_group": "P2_1/c", "property": "refractive index and optical absorption", "method": {"name": "r²SCAN+rVV10 by independent particles, moved to HSE06's gap, without excitons, local fields, phonons or spin–orbit coupling", "program": "dft", "known_error": "In our tests on 54 crystals with direct gaps over 1.2 eV, it missed the refractive index measured below the gap by 3% on average, while Abbe numbers were about a quarter too high, and absorption near the edge was often only half the measured."}, "notes": ["The onsets rest on HSE06's gap, which is too narrow in such halides, and leave out excitons, which lower a real edge and so take back part of that error. In our tests on five, that gap lay from 1.5 eV under the measured edge of absorption to 0.3 above it.", "Coordinates of k are in the reciprocal axes of the conventional cell.", "The remaining notes are on the crystal's structure and ground state.", "The gap of a halide in r²SCAN+rVV10 is typically 25 to 35% too narrow, by our tests."], "caution": "Some of these results are doubtful; see the notes after them.", "values": {"refractive_index_at_long_wavelengths": 1.69, "electronic_permittivity": 2.86, "refractive_index_at_589_nm": 1.72, "refractive_index_at_589_nm_by_polarisation": {"at 9° from c": 1.72, "nearly perpendicular to the bc plane": 1.72, "along b": 1.73}, "birefringence_at_long_wavelengths": 0.011, "birefringence_at_589_nm": 0.011, "abbe_number": 34, "onset_of_direct_absorption_at_1_per_μm_eV": 5.81, "onset_above_band_gap_eV": 0.14, "onset_of_direct_absorption_at_10_per_μm_eV": 5.96, "direct_absorption_at_589_nm_per_μm": 0, "efficiency_of_an_ideal_solar_cell_0.5_μm_thick_by_direct_absorption_percent": 0.0}, "structure": {"cell": {"a": 7.93, "b": 8.847, "c": 13.163, "beta": 121.82}, "sites": [["Cs", "2a", 0, 0, 0], ["Rb", "4e", 0.2014, 0.0858, 0.7399], ["Y", "2d", 0.5, 0, 0.5], ["Br", "4e", 0.1615, 0.1601, 0.4502], ["Br", "4e", 0.2683, 0.7364, 0.4076], ["Br", "4e", 0.4313, 0.0788, 0.2762]], "relaxed_in": "r²SCAN+rVV10", "starting_structure": "a calculated one from the Alexandria database"}, "ground_state": {"method": "r²SCAN+rVV10", "program": "dft", "energy_above_hull_meV_per_atom": 38, "magnetic_order": "none"}, "notes_on_the_results": {"notes": ["Every transition is moved up by 0.78 eV, which makes the least direct gap 5.75 eV, as in HSE06. The band gap in HSE06 is 5.68 eV, and without phonons nothing is absorbed between the two.", "The transition across r²SCAN+rVV10's least direct gap, at a point near k = (0.11, 0, −0.3), is weak: its Kane energy 2|p|²/m is 0.02 eV, as a mean over polarisations. The first transition at that point whose mean Kane energy is 1 eV or more lies 0.37 eV higher.", "The polarisations' onsets lie close together: their spread, from where one reaches 1 per μm to where all do, is 0.03 eV.", "Up to 13 eV, the mean ε₂, smoothed by 0.1 eV, has peaks of 4.6 at 6.4 eV and 4.5 at 8.5 eV.", "Spin–orbit coupling, which is left out, narrows the band gap by 0.07 eV, and may move the onsets by as much."]}, "run_times": {"this_property": ["HSE06 single point with band energies (20 atoms, 8 k-points, bands at 7 k-points): 12 s on 32 vCPUs (AMD EPYC).", "r²SCAN+rVV10 single point with independent-particle optics (20 atoms, 24 k-points, 221 bands, k·p interpolation between the k-points): 21 s on 16 vCPUs (AMD EPYC).", "r²SCAN+rVV10 single point with independent-particle optics (20 atoms, 24 k-points, 1 k-point for the optics, 79 empty bands): 21 s on 16 vCPUs (AMD EPYC).", "Together these used 18 vCPU-minutes."]}}